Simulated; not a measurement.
{"material": "Ni₃B on AlGaAs₂(001)", "family": "metallic compounds on III–V and II–VI semiconductors", "design": {"semiconductor": "AlGaAs2", "face": "(001)", "contact": "Ni3B"}, "name": "Ni₃B on AlGaAs₂(001)", "semiconductor": "AlGaAs2", "semiconductor_face": "(001)", "contact": "Ni3B", "contact_structure": "relaxed from COD 8102955", "contact_space_group": "Pnma", "spin": "none, so any magnetic order is left out", "terminating_element": null, "segregated_element": null, "method": "Periodic cells of alternating semiconductor and contact, each with two interfaces and its own orientation of the contact, which takes the strain. The learned potential PET-MAD chose each cell's endings and arrangement. Our DFT code then relaxed all but the semiconductor's middle in r²SCAN (PAW, 480 eV). A barrier joins r²SCAN's Fermi level to the bulk's HSE06 band edges through the electrostatic potential in that middle, with spin–orbit coupling in the valence edge. It and the interface energy are means of the cell's two interfaces. The interface energy is against the bulk semiconductor and the strained contact, whose strain energy is the learned potential's, at the chemical potentials given, which are in the middle of any range that is left free, and against the pure element for any added atoms. That with no reservoir has each cell at the potentials that favour it least, of those that the two crystals allow with the difference between the two mixed elements held as given. A relaxation has settled once its forces are under 0.12 eV/Å and the next step promises under 0.03 eV, or once they are under 0.35 eV/Å and two steps have gained under 0.03 eV.", "check_against_measurements": {"summary": "This method failed its comparison with measurements on such contacts. Against 47 published barriers of cleanly laid contacts on III–V crystals, nearly all pure metals and two on an antimony-covered face, it was 0.30 eV off (root mean square), and 0.19 eV too low on average. The difference between two contacts on one crystal was 0.22 eV off, which is worse than the 0.17 eV of predicting none, though the difference between two semiconductors under one metal did beat that. These compounds, the ordered alloys and interface energies are unchecked. So these values are this method's, and aren't known to be a real contact's.", "properties": {}}, "notes": ["arsenic's chemical potential is against its layers as r²SCAN relaxed them, which lie much further apart than in grey arsenic", "every interface is clean and at 0 K; the search lets the outer 3 to 4 Å of each crystal mix, which for a reactive metal can take up most or all of the contact, as that may be only 11 Å thick", "the search is short and can miss the lowest arrangement, and the barriers have no image lowering or band bending", "the k-mesh is shifted to leave out the zone's centre, so states at a band's very edge aren't sampled; a negative barrier means that the Fermi level lies in the band, and its size is rough", "VASP supplied the band edges' small steps from the k-mesh to the true extrema, and the spin–orbit shift", "the two mixed elements' chemical potentials differ as the energies of formation of AlAs and GaAs do, or as nearly as the contact allows", "AlGaAs₂ is an ordered crystal, which stands for the alloy with equal parts", "a parent compound's calculated gap is 0.2 to 0.4 eV too narrow, so this crystal's is probably narrower than the real alloy's"], "caution": "Some of these results are doubtful; see the notes after them.", "electron_barrier_eV": 0.91, "hole_barrier_eV": 0.83, "hse06_band_gap_eV": 1.74, "interface_energy_J_per_m2": 1.16, "interface_energy_with_no_reservoir_J_per_m2": 1.51, "values_are": "means over the cells", "cells_without_a_result": 0, "barrier_standard_error_eV": 0.11, "barrier_standard_error_is": "from these cells' scatter", "chemical_potentials_against_the_elements_eV": {"Al": -0.79, "Ga": -0.45, "As": -0.45, "Ni": -0.16, "B": -0.48}, "cells": [{"contact_face": "(111)", "contact_strains_percent": [3.7, -5.7], "area_angstrom2": 96.7, "formula": "Al21As48B32Ga24Ni108", "electron_barrier_eV": 0.72, "hole_barrier_eV": 1.02, "interface_energy_J_per_m2": 1.03, "rough_electron_barriers_at_the_semiconductors_upper_and_lower_faces_from_the_field_in_its_middle_eV": [0.84, 0.6], "depth_of_the_deepest_atom_whose_bonding_differs_from_the_bulks_angstrom": 4.5, "k_mesh": [4, 2, 1], "largest_force_eV_per_angstrom": 0.054, "relaxation_settled": true, "thickest_mixed_layer_angstrom": 1.7, "contact_atoms": 140, "contact_atoms_over_3.6_angstrom_from_the_semiconductors": 75, "structure_from_the_learned_potential": {"lattice_angstrom": [[-8.029, 0.0, 0.0], [-4.015, -12.044, 0.0], [3.39, -1.548, 34.678]], "species": ["Ni", "Ni", "Ni", "Ni", "Ni", "B", "Ni", "B", "Ni", "Ni", "Ni", "Ni", "B", "B", "B", "Ni", "B", "Ni", "Ni", "Ni", "B", "B", "Ni", "Al", "Ni", "Ni", "Ni", "Ni", "Ni", "Al", "Ni", "Ni", "Ni", "Ni", "Ni", "Ni", "Ni", "Al", "As", "As", "As", "As", "As", "As", "Ga", "Ga", "Ga", "Ga", "Ga", "Ga", "As", "As", "As", "As", "As", "As", "Al", "Al", "Al", "Al", "Al", "Al", "As", "As", "As", "As", "As", "As", "Ga", "Ga", "Ga", "Ga", "Ga", "Ga", "As", "As", "As", "As", "As", "As", "Al", "Al", "Al", "Al", "Al", "Al", "As", "As", "As", "As", "As", "As", "Ga", "Ga", "Ga", "Ga", "Ga", "Ga", "As", "As", "As", "As", "As", "As", "Al", "Al", "Al", "Al", "Al", "Al", "As", "As", "As", "As", "As", "As", "Ga", "Ga", "Ga", "Ga", "Ga", "Ga", "Ni", "As", "As", "As", "As", "As", "Ni", "Ni", "Ni", "Ni", "Ni", "Ni", "As", "Ni", "Ni", "Ni", "Ni", "Ni", "Ni", "Ni", "Ni", "B", "B", "Ni", "Ni", "Ni", "Ni", "B", "B", "B", "B", "Ni", "Ni", "Ni", "Ni", "Ni", "Ni", "B", "B", "Ni", "Ni", "Ni", "Ni", "Ni", "Ni", "Ni", "Ni", "Ni", "Ni", "Ni", "Ni", "Ni", "Ni", "B", "B", "Ni", "Ni", "Ni", "Ni", "B", "B", "B", "B", "Ni", "Ni", "Ni", "Ni", "B", "B", "Ni", "Ni", "Ni", "Ni", "Ni", "Ni", "Ni", "Ni", "Ni", "Ni", "Ni", "Ni", "Ni", "Ni", "Ni", "Ni", "B", "B", "Ni", "Ni", "Ni", "Ni", "B", "B", "B", "B", "Ni", "Ni", "Ni", "Ni", "B", "B", "Ni", "Ni", "Ni", "Ni", "Ni", "Ni", "Ni", "Ni", "Ni", "Ni"], "cartesian_positions_angstrom": [[-0.547, -0.448, -12.915], [-6.488, -6.405, -12.82], [-2.363, -2.271, -12.775], [-8.341, -8.259, -12.775], [-8.929, -10.622, -12.46], [-11.229, -11.078, -12.428], [-2.83, -4.635, -12.32], [-5.117, -5.051, -12.338], [-8.718, -5.832, -11.983], [-4.914, -10.203, -12.022], [-6.83, -11.853, -12.032], [-6.827, -4.127, -11.903], [-5.903, -2.371, -11.853], [-4.025, -8.439, -11.801], [-7.065, -9.948, -11.706], [-6.318, -0.479, -11.538], [-9.151, -4.002, -11.418], [-8.166, -2.244, -11.39], [-4.196, -6.508, -11.388], [-6.064, -8.273, -11.408], [-7.68, -7.226, -11.197], [-1.878, -1.231, -11.162], [-4.132, -1.724, -11.088], [-10.073, -7.661, -11.019], [-10.752, -10.046, -10.712], [-4.648, -4.11, -10.637], [-4.467, -12.04, -10.456], [-8.349, -9.123, -10.466], [-6.495, -5.928, -10.223], [-8.607, -11.539, -10.279], [-2.238, -2.93, -10.142], [-2.192, -5.463, -10.048], [-6.223, -2.312, -9.842], [-6.23, -10.307, -9.823], [-8.051, -4.021, -9.645], [-4.194, -8.18, -9.575], [-2.622, -0.635, -9.334], [-6.554, -7.998, -9.143], [-4.265, -5.804, -9.022], [-8.305, -1.828, -8.848], [-4.076, -10.404, -8.857], [-4.17, -2.308, -8.759], [-8.386, -6.058, -8.657], [-8.048, -9.913, -8.304], [-4.056, -8.06, -7.266], [-8.035, -4.044, -7.184], [-3.881, -0.146, -7.191], [-4.034, -4.134, -7.079], [-7.958, -0.047, -7.029], [-8.104, -7.859, -6.872], [-10.178, -8.017, -5.674], [-1.993, -4.016, -5.717], [-5.973, -8.003, -5.67], [-6.064, -4.021, -5.709], [-9.918, -12.074, -5.715], [-5.973, -12.048, -5.662], [-10.037, -10.037, -4.256], [-2.007, -6.022, -4.256], [-6.022, -10.037, -4.256], [-6.022, -6.022, -4.256], [-6.022, -2.007, -4.256], [-2.007, -2.007, -4.256], [-8.029, -10.037, -2.844], [-8.029, -6.022, -2.844], [-4.015, -10.037, -2.844], [-4.015, -6.022, -2.844], [-4.015, -2.007, -2.844], [-8.029, -2.007, -2.844], [-8.029, -8.029, -1.422], [-8.029, -4.015, -1.422], [-4.015, -8.029, -1.422], [-4.015, -4.015, -1.422], [-8.029, -12.044, -1.422], [0.0, 0.0, -1.422], [-10.037, -8.029, 0.0], [-2.007, -4.015, 0.0], [-6.022, -8.029, 0.0], [-6.022, -4.015, 0.0], [-10.037, -12.044, 0.0], [-6.022, -12.044, 0.0], [-10.037, -10.037, 1.411], [-2.007, -6.022, 1.411], [-6.022, -10.037, 1.411], [-6.022, -6.022, 1.411], [-6.022, -2.007, 1.411], [-2.007, -2.007, 1.411], [-8.029, -10.037, 2.822], [-8.029, -6.022, 2.822], [-4.015, -10.037, 2.822], [-4.015, -6.022, 2.822], [-4.015, -2.007, 2.822], [-8.029, -2.007, 2.822], [-8.029, -8.029, 4.245], [-8.029, -4.015, 4.245], [-4.015, -8.029, 4.245], [-4.015, -4.015, 4.245], [-8.029, -12.044, 4.245], [0.0, 0.0, 4.245], [-10.044, -7.965, 5.682], [-2.022, -4.014, 5.704], [-6.019, -7.996, 5.648], [-6.007, -4.023, 5.687], [-10.026, -12.056, 5.665], [-6.027, -12.109, 5.685], [-6.062, -10.035, 6.945], [-10.026, -10.007, 6.983], [-6.003, -2.016, 7.099], [-5.999, -6.025, 7.117], [-2.015, -5.978, 7.17], [-2.06, -2.053, 7.18], [-4.054, -10.113, 8.316], [-8.024, -9.948, 8.408], [-7.985, -2.259, 8.501], [-7.993, -6.077, 8.544], [-4.033, -6.12, 8.609], [-4.082, -2.144, 8.624], [-0.081, -0.118, 9.576], [-8.273, -11.97, 9.653], [-3.957, -8.265, 9.859], [-7.954, -8.074, 9.984], [-7.601, -4.28, 10.144], [-4.287, -5.046, 10.844], [-3.747, -1.878, 11.002], [-2.064, -3.48, 11.032], [-10.274, -11.321, 11.17], [-6.037, -11.947, 11.244], [-10.026, -7.717, 11.426], [-5.903, -7.368, 11.474], [-7.683, -1.201, 11.723], [-8.141, -11.475, 12.099], [-6.244, -9.704, 12.087], [-2.202, -5.511, 12.089], [-8.132, -3.509, 12.238], [-6.208, -4.933, 12.256], [-5.73, -2.392, 12.269], [-4.054, -8.492, 12.282], [-7.922, -7.971, 12.516], [-4.13, -10.935, 12.553], [-1.887, -1.836, 12.671], [-9.809, -9.705, 12.843], [-3.716, -3.759, 12.885], [-4.359, -6.156, 13.232], [-6.219, -0.143, 13.366], [-6.681, -6.622, 13.454], [-0.502, -0.642, 13.494], [-8.343, -5.685, 13.549], [-4.107, -1.384, 13.678], [-6.248, -11.654, 13.692], [-10.206, -7.378, 13.728], [-5.258, -9.918, 13.797], [-7.284, -4.118, 13.935], [-2.593, -5.499, 14.085], [-8.478, -11.555, 14.146], [-7.609, -9.774, 14.186], [-1.536, -3.786, 14.233], [-7.591, -2.112, 14.271], [-5.642, -8.051, 14.214], [-5.529, -3.263, 14.526], [-3.536, -9.253, 14.617], [-3.178, -2.801, 14.619], [-9.277, -8.839, 14.623], [-6.07, -5.59, 14.999], [-4.014, -11.619, 15.06], [-7.904, -7.466, 15.075], [-1.807, -1.446, 15.137], [-9.719, -10.578, 15.364], [-3.722, -4.537, 15.366], [-5.8, -0.88, 15.575], [-3.864, -6.888, 15.528], [-5.715, -9.985, 15.736], [-7.705, -3.972, 15.833], [-7.494, -11.839, 15.903], [-9.538, -5.797, 15.87], [-4.003, -2.181, 16.289], [-10.041, -8.16, 16.304], [-6.317, -2.621, 16.305], [-4.342, -8.636, 16.349], [-7.984, -1.619, 16.701], [-6.027, -7.641, 16.642], [-1.908, -3.358, 16.684], [-7.937, -9.373, 16.666], [-11.008, -11.933, 16.771], [-5.04, -5.923, 16.794], [-2.259, -1.471, 17.11], [-8.263, -7.492, 17.105], [-3.375, -10.061, 17.224], [-5.395, -4.045, 17.232], [-5.305, -11.789, 17.225], [-7.287, -5.778, 17.278], [-6.977, -10.797, 17.57], [-8.969, -4.786, 17.553], [-9.29, -11.256, 17.643], [-3.283, -5.253, 17.623], [-5.784, -1.619, 18.011], [-3.784, -7.626, 18.023], [-7.608, -3.428, 18.204], [-5.615, -9.436, 18.143], [-3.45, -0.513, 18.348], [-9.461, -6.536, 18.358], [-3.585, -2.881, 18.553], [-9.604, -8.891, 18.562], [-11.465, -12.025, 18.719], [-5.41, -5.976, 18.797], [-1.253, -1.794, 18.864], [-7.243, -7.786, 18.9], [-1.745, -4.179, 19.281], [-7.756, -10.161, 19.294], [-4.031, -4.631, 19.364], [-10.109, -10.653, 19.352], [-5.722, -3.661, 19.7], [-3.748, -9.652, 19.646], [-7.655, -5.381, 19.705], [-5.67, -11.378, 19.665], [-4.793, -1.915, 19.774], [-2.764, -7.939, 19.825], [-8.038, -3.524, 20.167], [-6.0, -9.502, 20.137], [-5.116, -0.036, 20.223], [-3.098, -6.058, 20.273], [-7.053, -1.795, 20.211], [-4.995, -7.78, 20.275], [-0.695, -0.785, 20.512], [-6.661, -6.766, 20.595], [-3.028, -1.247, 20.578], [-9.022, -7.254, 20.629], [-3.508, -3.629, 21.048], [-9.54, -9.63, 21.015], [-5.315, -5.426, 21.245], [-11.37, -11.485, 21.068], [-1.199, -2.51, 21.347], [-7.18, -8.51, 21.374], [-9.323, -4.862, 21.563], [-7.387, -10.842, 21.568]]}, "structure_relaxed_in_r2scan": {"lattice_angstrom": [[-8.029, 0.0, 0.0], [-4.015, -12.044, 0.0], [3.365, -1.548, 34.662]], "species": ["Ni", "Ni", "Ni", "Ni", "Ni", "B", "Ni", "B", "Ni", "Ni", "Ni", "Ni", "B", "B", "B", "Ni", "B", "Ni", "Ni", "Ni", "B", "B", "Ni", "Al", "Ni", "Ni", "Ni", "Ni", "Ni", "Al", "Ni", "Ni", "Ni", "Ni", "Ni", "Ni", "Ni", "Al", "As", "As", "As", "As", "As", "As", "Ga", "Ga", "Ga", "Ga", "Ga", "Ga", "As", "As", "As", "As", "As", "As", "Al", "Al", "Al", "Al", "Al", "Al", "As", "As", "As", "As", "As", "As", "Ga", "Ga", "Ga", "Ga", "Ga", "Ga", "As", "As", "As", "As", "As", "As", "Al", "Al", "Al", "Al", "Al", "Al", "As", "As", "As", "As", "As", "As", "Ga", "Ga", "Ga", "Ga", "Ga", "Ga", "As", "As", "As", "As", "As", "As", "Al", "Al", "Al", "Al", "Al", "Al", "As", "As", "As", "As", "As", "As", "Ga", "Ga", "Ga", "Ga", "Ga", "Ga", "Ni", "As", "As", "As", "As", "As", "Ni", "Ni", "Ni", "Ni", "Ni", "Ni", "As", "Ni", "Ni", "Ni", "Ni", "Ni", "Ni", "Ni", "Ni", "B", "B", "Ni", "Ni", "Ni", "Ni", "B", "B", "B", "B", "Ni", "Ni", "Ni", "Ni", "Ni", "Ni", "B", "B", "Ni", "Ni", "Ni", "Ni", "Ni", "Ni", "Ni", "Ni", "Ni", "Ni", "Ni", "Ni", "Ni", "Ni", "B", "B", "Ni", "Ni", "Ni", "Ni", "B", "B", "B", "B", "Ni", "Ni", "Ni", "Ni", "B", "B", "Ni", "Ni", "Ni", "Ni", "Ni", "Ni", "Ni", "Ni", "Ni", "Ni", "Ni", "Ni", "Ni", "Ni", "Ni", "Ni", "B", "B", "Ni", "Ni", "Ni", "Ni", "B", "B", "B", "B", "Ni", "Ni", "Ni", "Ni", "B", "B", "Ni", "Ni", "Ni", "Ni", "Ni", "Ni", "Ni", "Ni", "Ni", "Ni"], "cartesian_positions_angstrom": [[-0.55, -0.452, -12.922], [-6.501, -6.422, -12.834], [-2.357, -2.287, -12.799], [-8.355, -8.278, -12.784], [-8.932, -10.645, -12.438], [-11.238, -11.099, -12.396], [-2.814, -4.652, -12.289], [-5.141, -5.072, -12.304], [-8.734, -5.864, -12.039], [-4.922, -10.215, -12.02], [-6.834, -11.875, -12.063], [-6.837, -4.132, -11.888], [-5.9, -2.379, -11.854], [-4.02, -8.468, -11.761], [-7.078, -9.978, -11.693], [-6.3, -0.486, -11.514], [-9.084, -4.037, -11.427], [-8.172, -2.252, -11.426], [-4.178, -6.522, -11.386], [-6.076, -8.291, -11.434], [-7.693, -7.23, -11.183], [-1.87, -1.243, -11.173], [-4.136, -1.722, -11.096], [-10.067, -7.678, -11.01], [-10.765, -10.039, -10.71], [-4.649, -4.081, -10.636], [-4.442, -12.05, -10.464], [-8.353, -9.146, -10.47], [-6.471, -5.937, -10.246], [-8.573, -11.56, -10.263], [-2.278, -3.0, -10.26], [-2.154, -5.48, -10.044], [-6.253, -2.299, -9.843], [-6.246, -10.363, -9.835], [-8.063, -3.99, -9.618], [-4.207, -8.173, -9.58], [-2.588, -0.735, -9.339], [-6.569, -8.021, -9.169], [-4.243, -5.796, -9.031], [-8.32, -1.79, -8.819], [-4.097, -10.392, -8.855], [-4.215, -2.291, -8.75], [-8.362, -6.069, -8.639], [-8.072, -9.902, -8.291], [-4.069, -8.017, -7.277], [-8.031, -4.061, -7.179], [-3.857, -0.131, -7.21], [-4.037, -4.133, -7.097], [-7.942, -0.029, -7.024], [-8.103, -7.84, -6.868], [-10.185, -8.018, -5.668], [-1.997, -4.014, -5.71], [-5.978, -8.002, -5.653], [-6.06, -4.021, -5.692], [-9.901, -12.067, -5.7], [-5.968, -12.043, -5.647], [-10.037, -10.037, -4.256], [-2.007, -6.022, -4.256], [-6.022, -10.037, -4.256], [-6.022, -6.022, -4.256], [-6.022, -2.007, -4.256], [-2.007, -2.007, -4.256], [-8.029, -10.037, -2.844], [-8.029, -6.022, -2.844], [-4.015, -10.037, -2.844], [-4.015, -6.022, -2.844], [-4.015, -2.007, -2.844], [-8.029, -2.007, -2.844], [-8.029, -8.029, -1.422], [-8.029, -4.015, -1.422], [-4.015, -8.029, -1.422], [-4.015, -4.015, -1.422], [-8.029, -12.044, -1.422], [0.0, 0.0, -1.422], [-10.037, -8.029, 0.0], [-2.007, -4.015, 0.0], [-6.022, -8.029, 0.0], [-6.022, -4.015, 0.0], [-10.037, -12.044, 0.0], [-6.022, -12.044, 0.0], [-10.037, -10.037, 1.411], [-2.007, -6.022, 1.411], [-6.022, -10.037, 1.411], [-6.022, -6.022, 1.411], [-6.022, -2.007, 1.411], [-2.007, -2.007, 1.411], [-8.029, -10.037, 2.822], [-8.029, -6.022, 2.822], [-4.015, -10.037, 2.822], [-4.015, -6.022, 2.822], [-4.015, -2.007, 2.822], [-8.029, -2.007, 2.822], [-8.029, -8.029, 4.245], [-8.029, -4.015, 4.245], [-4.015, -8.029, 4.245], [-4.015, -4.015, 4.245], [-8.029, -12.044, 4.245], [0.0, 0.0, 4.245], [-10.047, -7.966, 5.673], [-2.022, -4.025, 5.687], [-6.018, -8.001, 5.645], [-6.01, -4.033, 5.676], [-10.029, -12.06, 5.652], [-6.026, -12.113, 5.672], [-6.056, -10.045, 6.962], [-10.023, -10.011, 6.993], [-5.992, -2.017, 7.092], [-6.014, -6.037, 7.134], [-2.019, -5.987, 7.184], [-2.06, -2.062, 7.174], [-4.045, -10.127, 8.334], [-8.021, -9.964, 8.414], [-7.984, -2.284, 8.464], [-8.008, -6.088, 8.557], [-4.04, -6.109, 8.62], [-4.073, -2.159, 8.607], [-0.076, -0.153, 9.584], [-8.274, -11.991, 9.664], [-3.966, -8.262, 9.869], [-7.967, -8.095, 10.009], [-7.542, -4.273, 10.146], [-4.262, -5.047, 10.873], [-3.776, -1.904, 11.006], [-2.066, -3.458, 11.034], [-10.256, -11.321, 11.164], [-6.02, -11.93, 11.254], [-10.035, -7.727, 11.419], [-5.921, -7.395, 11.447], [-7.687, -1.155, 11.73], [-8.126, -11.476, 12.109], [-6.272, -9.701, 12.102], [-2.14, -5.497, 12.087], [-8.132, -3.483, 12.237], [-6.235, -4.946, 12.229], [-5.746, -2.378, 12.265], [-4.074, -8.492, 12.295], [-7.927, -7.934, 12.561], [-4.11, -10.906, 12.593], [-1.894, -1.819, 12.685], [-9.808, -9.73, 12.869], [-3.682, -3.776, 12.893], [-4.36, -6.156, 13.205], [-6.22, -0.132, 13.386], [-6.634, -6.609, 13.442], [-0.498, -0.626, 13.505], [-8.307, -5.676, 13.593], [-4.093, -1.361, 13.652], [-6.236, -11.645, 13.716], [-10.198, -7.359, 13.717], [-5.262, -9.895, 13.806], [-7.253, -4.091, 13.925], [-2.614, -5.484, 14.072], [-8.491, -11.533, 14.142], [-7.593, -9.768, 14.192], [-1.525, -3.778, 14.22], [-7.589, -2.096, 14.296], [-5.632, -8.036, 14.249], [-5.517, -3.23, 14.51], [-3.524, -9.228, 14.615], [-3.165, -2.782, 14.596], [-9.25, -8.812, 14.603], [-6.054, -5.566, 15.009], [-4.006, -11.597, 15.075], [-7.879, -7.457, 15.107], [-1.798, -1.437, 15.152], [-9.71, -10.548, 15.364], [-3.728, -4.518, 15.36], [-5.787, -0.856, 15.587], [-3.843, -6.87, 15.53], [-5.702, -9.978, 15.755], [-7.699, -3.981, 15.82], [-7.495, -11.842, 15.9], [-9.546, -5.803, 15.858], [-3.996, -2.182, 16.276], [-10.031, -8.166, 16.296], [-6.314, -2.608, 16.288], [-4.326, -8.622, 16.339], [-7.976, -1.62, 16.708], [-6.0, -7.627, 16.674], [-1.901, -3.359, 16.663], [-7.926, -9.376, 16.667], [-11.009, -11.932, 16.784], [-5.018, -5.912, 16.788], [-2.267, -1.482, 17.121], [-8.278, -7.503, 17.12], [-3.378, -10.054, 17.234], [-5.407, -4.041, 17.223], [-5.306, -11.8, 17.223], [-7.312, -5.787, 17.259], [-6.969, -10.803, 17.564], [-8.987, -4.795, 17.55], [-9.295, -11.243, 17.639], [-3.282, -5.232, 17.621], [-5.78, -1.607, 18.003], [-3.772, -7.61, 18.015], [-7.619, -3.442, 18.182], [-5.61, -9.44, 18.146], [-3.466, -0.517, 18.342], [-9.478, -6.539, 18.362], [-3.572, -2.881, 18.548], [-9.59, -8.888, 18.561], [-11.462, -12.009, 18.725], [-5.419, -5.969, 18.772], [-1.257, -1.808, 18.866], [-7.252, -7.8, 18.9], [-1.746, -4.201, 19.285], [-7.759, -10.186, 19.288], [-4.041, -4.63, 19.363], [-10.103, -10.643, 19.352], [-5.726, -3.652, 19.681], [-3.734, -9.637, 19.658], [-7.652, -5.383, 19.695], [-5.672, -11.387, 19.657], [-4.786, -1.915, 19.759], [-2.754, -7.921, 19.804], [-8.048, -3.52, 20.138], [-6.017, -9.507, 20.121], [-5.132, -0.043, 20.228], [-3.112, -6.052, 20.282], [-7.068, -1.795, 20.182], [-5.023, -7.78, 20.22], [-0.707, -0.796, 20.523], [-6.686, -6.781, 20.607], [-3.038, -1.23, 20.582], [-9.037, -7.238, 20.646], [-3.52, -3.611, 21.027], [-9.538, -9.619, 21.02], [-5.329, -5.434, 21.212], [-11.389, -11.477, 21.067], [-1.228, -2.535, 21.32], [-7.217, -8.532, 21.351], [-9.33, -4.888, 21.573], [-7.399, -10.867, 21.568]]}}, {"contact_face": "(011)", "contact_strains_percent": [0.0, -7.0], "area_angstrom2": 112.8, "formula": "Al34As56B37Ga29Ni121", "electron_barrier_eV": 0.91, "hole_barrier_eV": 0.83, "interface_energy_J_per_m2": 1.16, "k_mesh": [4, 2, 1], "largest_force_eV_per_angstrom": 0.061, "relaxation_settled": true, "thickest_mixed_layer_angstrom": 0.7, "contact_atoms": 158, "contact_atoms_over_3.6_angstrom_from_the_semiconductors": 96, "structure_from_the_learned_potential": {"lattice_angstrom": [[4.015, 8.029, 0.0], [-12.044, 4.015, 0.0], [2.603, 2.745, 36.251]], "species": ["B", "B", "B", "B", "B", "B", "Ni", "Ni", "Ni", "Ni", "Ni", "Ni", "Ni", "Ni", "Ni", "Ni", "Ni", "Ni", "B", "B", "B", "B", "B", "B", "Ni", "Ni", "Ni", "Ni", "Ni", "Ni", "Ni", "Ni", "Ni", "Ni", "Ni", "Ni", "Ni", "Ni", "Ni", "Ni", "Ni", "Al", "Al", "Al", "Al", "Al", "Ni", "B", "Al", "Al", "Ga", "As", "As", "As", "As", "As", "As", "As", "Ga", "Ga", "Ga", "Ga", "Ga", "Ga", "Ga", "As", "As", "As", "As", "As", "As", "As", "Al", "Al", "Al", "Al", "Al", "Al", "Al", "As", "As", "As", "As", "As", "As", "As", "Ga", "Ga", "Ga", "Ga", "Ga", "Ga", "Ga", "As", "As", "As", "As", "As", "As", "As", "Al", "Al", "Al", "Al", "Al", "Al", "Al", "As", "As", "As", "As", "As", "As", "As", "Ga", "Ga", "Ga", "Ga", "Ga", "Ga", "Ga", "As", "As", "As", "As", "As", "As", "As", "Al", "Al", "Al", "Al", "Al", "Al", "Al", "As", "As", "As", "As", "As", "As", "As", "Ga", "Ga", "Ga", "Ga", "Ga", "Ga", "Ga", "As", "As", "As", "As", "As", "As", "Ni", "As", "Al", "Al", "Al", "Al", "Al", "Al", "Ni", "Ni", "Ni", "Ni", "Ni", "Ni", "Ni", "Ni", "Ni", "Ni", "Ni", "Ni", "Ni", "Ni", "Ni", "Ni", "Ni", "Ni", "B", "B", "B", "B", "B", "B", "Ni", "Ni", "Ni", "Ni", "Ni", "Ni", "Ni", "Ni", "Ni", "Ni", "Ni", "Ni", "B", "B", "B", "B", "B", "B", "Ni", "Ni", "Ni", "Ni", "Ni", "Ni", "Ni", "Ni", "Ni", "Ni", "Ni", "Ni", "Ni", "Ni", "Ni", "Ni", "Ni", "Ni", "Ni", "Ni", "Ni", "Ni", "Ni", "Ni", "B", "B", "B", "B", "B", "B", "Ni", "Ni", "Ni", "Ni", "Ni", "Ni", "Ni", "Ni", "Ni", "Ni", "Ni", "Ni", "B", "B", "B", "B", "B", "B", "Ni", "Ni", "Ni", "Ni", "Ni", "Ni", "Ni", "Ni", "Ni", "Ni", "Ni", "Ni", "Ni", "Ni", "Ni", "Ni", "Ni", "Ni", "Ni", "Ni", "Ni", "Ni", "Ni", "Ni"], "cartesian_positions_angstrom": [[-3.716, 8.337, -13.88], [-1.054, 4.438, -13.879], [-10.425, 4.419, -13.872], [-9.014, 9.345, -13.858], [-3.655, 1.344, -13.788], [-6.307, 5.256, -13.787], [-2.031, 2.717, -13.5], [-8.392, 5.159, -13.517], [-7.401, 10.744, -13.495], [1.011, 5.218, -13.491], [-1.655, 9.159, -13.476], [-4.718, 6.668, -13.433], [-3.943, 9.909, -12.743], [-7.593, 8.484, -12.722], [1.742, 8.542, -12.638], [-1.2, 6.031, -12.655], [-10.596, 5.998, -12.629], [-4.984, 4.422, -12.481], [-3.24, 5.892, -12.429], [-5.992, 9.813, -12.444], [-8.6, 6.736, -12.413], [0.715, 6.81, -12.371], [-0.683, 1.907, -12.296], [-5.984, 2.635, -12.316], [-0.272, 3.782, -12.08], [2.686, 6.316, -12.079], [-9.693, 3.688, -12.078], [-6.696, 6.234, -12.053], [-4.026, 2.254, -11.964], [-2.955, 7.771, -11.98], [-2.578, 4.222, -11.703], [-7.321, 3.922, -11.729], [-0.05, 0.245, -11.587], [-5.405, 8.178, -11.567], [-9.748, 8.046, -11.488], [-0.542, 7.987, -11.359], [-4.316, 6.031, -10.759], [-7.122, 10.045, -10.722], [-8.894, 5.718, -10.668], [0.697, 5.669, -10.669], [-1.797, 2.029, -10.498], [-4.616, 10.144, -10.495], [1.806, 7.729, -10.39], [-7.557, 7.734, -10.395], [0.814, 2.608, -10.373], [-1.892, 6.143, -10.294], [-5.912, 2.445, -10.283], [2.698, 5.534, -10.235], [-6.289, 5.025, -9.963], [-3.764, 3.695, -9.813], [-10.468, 4.138, -9.852], [-0.082, 9.24, -9.424], [-8.156, 9.94, -8.583], [-3.937, 6.233, -8.555], [-0.143, 5.821, -8.533], [-0.482, 1.956, -8.472], [-8.043, 5.953, -8.474], [-3.436, 10.157, -8.442], [-0.041, 7.885, -7.211], [-3.956, 4.077, -7.234], [-3.933, 8.182, -7.107], [-8.117, 11.992, -7.109], [-0.078, 3.924, -7.033], [-8.012, 7.993, -7.075], [-7.974, 3.988, -6.984], [-10.075, 3.998, -5.706], [1.994, 3.994, -5.683], [-5.923, 4.037, -5.668], [-5.978, 8.051, -5.699], [1.931, 8.017, -5.702], [-2.066, 4.017, -5.636], [-1.959, 8.032, -5.669], [-6.022, 10.037, -4.256], [-10.037, 6.022, -4.256], [-6.022, 2.007, -4.256], [-6.022, 6.022, -4.256], [2.007, 6.022, -4.256], [-2.007, 2.007, -4.256], [-2.007, 6.022, -4.256], [-4.015, 10.037, -2.844], [-8.029, 6.022, -2.844], [-4.015, 2.007, -2.844], [-4.015, 6.022, -2.844], [-8.029, 10.037, -2.844], [0.0, 2.007, -2.844], [0.0, 6.022, -2.844], [-8.029, 4.015, -1.422], [-8.029, 8.029, -1.422], [-4.015, 4.015, -1.422], [-4.015, 8.029, -1.422], [0.0, 0.0, -1.422], [0.0, 4.015, -1.422], [0.0, 8.029, -1.422], [-10.037, 4.015, 0.0], [2.007, 4.015, 0.0], [-6.022, 4.015, 0.0], [-6.022, 8.029, 0.0], [2.007, 8.029, 0.0], [-2.007, 4.015, 0.0], [-2.007, 8.029, 0.0], [-6.022, 10.037, 1.411], [-10.037, 6.022, 1.411], [-6.022, 2.007, 1.411], [-6.022, 6.022, 1.411], [2.007, 6.022, 1.411], [-2.007, 2.007, 1.411], [-2.007, 6.022, 1.411], [-4.015, 10.037, 2.822], [-8.029, 6.022, 2.822], [-4.015, 2.007, 2.822], [-4.015, 6.022, 2.822], [-8.029, 10.037, 2.822], [0.0, 2.007, 2.822], [0.0, 6.022, 2.822], [-8.029, 4.015, 4.245], [-8.029, 8.029, 4.245], [-4.015, 4.015, 4.245], [-4.015, 8.029, 4.245], [0.0, 0.0, 4.245], [0.0, 4.015, 4.245], [0.0, 8.029, 4.245], [-10.016, 3.955, 5.678], [2.023, 4.021, 5.689], [-6.033, 4.065, 5.678], [-6.027, 8.054, 5.716], [2.002, 8.012, 5.658], [-2.002, 3.995, 5.653], [-2.026, 8.023, 5.663], [-9.99, 5.977, 7.018], [-2.088, 10.063, 7.025], [-2.014, 1.984, 7.046], [-2.015, 5.992, 7.052], [2.033, 6.044, 7.105], [-6.03, 6.064, 7.137], [-5.983, 10.029, 7.196], [-4.09, 2.012, 8.357], [0.047, 1.891, 8.374], [-0.005, 6.032, 8.5], [-3.989, 6.06, 8.531], [-8.073, 5.969, 8.565], [-8.036, 10.154, 8.602], [-3.944, 9.994, 8.658], [-0.18, 3.906, 9.683], [-0.524, 8.102, 9.774], [-8.24, 8.057, 9.817], [-4.087, 3.992, 9.81], [-3.03, 7.951, 9.828], [-7.916, 3.967, 10.121], [0.024, 0.126, 10.171], [-2.129, 3.229, 10.954], [-6.324, 7.795, 11.47], [1.298, 3.957, 11.633], [-5.811, 4.226, 11.689], [0.742, 8.247, 12.018], [-5.422, 11.172, 12.074], [-8.532, 8.247, 12.124], [-2.896, 6.9, 12.2], [-11.5, 4.727, 12.651], [1.923, 6.098, 12.797], [-4.534, 8.77, 12.82], [-7.687, 6.043, 12.869], [-1.792, 4.586, 12.852], [-4.981, 2.122, 12.876], [-5.2, 6.212, 13.01], [-2.548, 2.244, 13.087], [-7.311, 2.74, 13.187], [-0.689, 6.718, 13.175], [-7.697, 10.347, 13.213], [-10.032, 6.584, 13.238], [2.535, 8.162, 13.857], [0.406, 4.428, 13.847], [-6.778, 8.156, 13.87], [-2.358, 8.465, 13.886], [-9.072, 4.428, 13.961], [-4.185, 4.154, 14.006], [-0.188, 2.137, 14.462], [-2.849, 6.112, 14.465], [0.137, 8.658, 14.479], [-5.502, 10.169, 14.509], [-9.172, 8.648, 14.513], [-6.564, 4.656, 14.542], [3.155, 6.552, 14.804], [-0.888, 5.602, 14.811], [-3.589, 9.667, 14.845], [-6.213, 6.539, 14.83], [-3.56, 2.529, 14.841], [-10.345, 5.628, 14.908], [-11.317, 3.904, 15.067], [-4.614, 7.903, 15.08], [-1.93, 3.87, 15.079], [1.093, 6.407, 15.103], [-8.294, 6.416, 15.165], [-5.631, 2.397, 15.167], [-2.129, 1.632, 15.883], [-7.464, 9.682, 15.901], [-1.169, 7.205, 15.906], [-4.809, 5.666, 15.916], [1.503, 3.233, 15.93], [-7.865, 3.212, 15.964], [-3.207, 7.052, 16.248], [-5.9, 11.083, 16.269], [-0.531, 3.043, 16.253], [0.879, 7.98, 16.302], [-5.811, 3.99, 16.35], [-8.477, 8.006, 16.357], [-3.893, 3.466, 16.564], [-6.563, 7.483, 16.543], [2.799, 7.481, 16.538], [-0.19, 4.93, 16.549], [-2.878, 8.928, 16.577], [-9.568, 4.925, 16.594], [-2.534, 5.394, 16.961], [-5.22, 9.416, 16.99], [0.135, 1.386, 16.971], [-7.152, 5.23, 17.065], [2.226, 5.24, 17.036], [-0.451, 9.229, 17.019], [-1.722, 3.11, 17.844], [-4.397, 7.122, 17.854], [-7.082, 11.14, 17.871], [-6.316, 2.912, 17.907], [-9.0, 6.941, 17.918], [0.376, 6.938, 17.884], [-8.673, 3.391, 18.325], [0.693, 3.412, 18.295], [-1.978, 7.398, 18.303], [-4.96, 4.86, 18.293], [-7.635, 8.876, 18.29], [-2.282, 0.85, 18.277], [-3.038, 4.371, 18.575], [-5.715, 8.377, 18.595], [-0.362, 0.367, 18.589], [-1.643, 9.279, 18.637], [-8.352, 5.278, 18.676], [1.032, 5.29, 18.649], [-4.022, 2.66, 18.923], [-6.699, 6.676, 18.944], [2.673, 6.689, 18.93], [-3.682, 9.169, 18.952], [-10.384, 5.171, 18.948], [-1.006, 5.168, 18.933], [-3.252, 5.931, 19.754], [-5.924, 9.949, 19.758], [-0.575, 1.947, 19.742], [-6.918, 4.424, 19.747], [-9.61, 8.47, 19.774], [-0.233, 8.442, 19.752], [-5.286, 5.807, 20.051], [-7.958, 9.86, 20.039], [-2.607, 1.826, 20.021], [-7.884, 2.712, 20.12], [-10.591, 6.767, 20.076], [-1.219, 6.731, 20.111], [-5.966, 2.194, 20.407], [-8.685, 6.266, 20.409], [0.708, 6.263, 20.392], [-2.279, 3.708, 20.385], [-4.958, 7.688, 20.388], [-7.626, 11.741, 20.396], [-4.638, 4.145, 20.806], [-7.321, 8.193, 20.786], [2.067, 8.206, 20.785], [-9.211, 3.981, 20.816], [0.135, 3.998, 20.839], [-2.546, 7.981, 20.844], [-3.77, 1.86, 21.654], [-6.502, 5.879, 21.643], [2.893, 5.925, 21.661], [-4.382, 9.673, 21.707], [-11.062, 5.749, 21.694], [-1.724, 5.733, 21.743], [-6.745, 10.199, 22.116], [-1.358, 2.198, 22.119], [-4.056, 6.136, 22.125], [-7.047, 3.59, 22.082], [-9.728, 7.699, 22.179], [-0.378, 7.653, 22.132]]}, "structure_relaxed_in_r2scan": {"lattice_angstrom": [[4.015, 8.029, 0.0], [-12.044, 4.015, 0.0], [2.609, 2.758, 36.23]], "species": ["B", "B", "B", "B", "B", "B", "Ni", "Ni", "Ni", "Ni", "Ni", "Ni", "Ni", "Ni", "Ni", "Ni", "Ni", "Ni", "B", "B", "B", "B", "B", "B", "Ni", "Ni", "Ni", "Ni", "Ni", "Ni", "Ni", "Ni", "Ni", "Ni", "Ni", "Ni", "Ni", "Ni", "Ni", "Ni", "Ni", "Al", "Al", "Al", "Al", "Al", "Ni", "B", "Al", "Al", "Ga", "As", "As", "As", "As", "As", "As", "As", "Ga", "Ga", "Ga", "Ga", "Ga", "Ga", "Ga", "As", "As", "As", "As", "As", "As", "As", "Al", "Al", "Al", "Al", "Al", "Al", "Al", "As", "As", "As", "As", "As", "As", "As", "Ga", "Ga", "Ga", "Ga", "Ga", "Ga", "Ga", "As", "As", "As", "As", "As", "As", "As", "Al", "Al", "Al", "Al", "Al", "Al", "Al", "As", "As", "As", "As", "As", "As", "As", "Ga", "Ga", "Ga", "Ga", "Ga", "Ga", "Ga", "As", "As", "As", "As", "As", "As", "As", "Al", "Al", "Al", "Al", "Al", "Al", "Al", "As", "As", "As", "As", "As", "As", "As", "Ga", "Ga", "Ga", "Ga", "Ga", "Ga", "Ga", "As", "As", "As", "As", "As", "As", "Ni", "As", "Al", "Al", "Al", "Al", "Al", "Al", "Ni", "Ni", "Ni", "Ni", "Ni", "Ni", "Ni", "Ni", "Ni", "Ni", "Ni", "Ni", "Ni", "Ni", "Ni", "Ni", "Ni", "Ni", "B", "B", "B", "B", "B", "B", "Ni", "Ni", "Ni", "Ni", "Ni", "Ni", "Ni", "Ni", "Ni", "Ni", "Ni", "Ni", "B", "B", "B", "B", "B", "B", "Ni", "Ni", "Ni", "Ni", "Ni", "Ni", "Ni", "Ni", "Ni", "Ni", "Ni", "Ni", "Ni", "Ni", "Ni", "Ni", "Ni", "Ni", "Ni", "Ni", "Ni", "Ni", "Ni", "Ni", "B", "B", "B", "B", "B", "B", "Ni", "Ni", "Ni", "Ni", "Ni", "Ni", "Ni", "Ni", "Ni", "Ni", "Ni", "Ni", "B", "B", "B", "B", "B", "B", "Ni", "Ni", "Ni", "Ni", "Ni", "Ni", "Ni", "Ni", "Ni", "Ni", "Ni", "Ni", "Ni", "Ni", "Ni", "Ni", "Ni", "Ni", "Ni", "Ni", "Ni", "Ni", "Ni", "Ni"], "cartesian_positions_angstrom": [[-3.727, 8.344, -13.862], [-1.058, 4.429, -13.866], [-10.429, 4.424, -13.865], [-9.023, 9.329, -13.856], [-3.658, 1.338, -13.776], [-6.299, 5.251, -13.78], [-2.026, 2.704, -13.503], [-8.397, 5.157, -13.512], [-7.402, 10.741, -13.506], [1.007, 5.205, -13.479], [-1.66, 9.176, -13.472], [-4.716, 6.654, -13.45], [-3.944, 9.928, -12.742], [-7.608, 8.498, -12.704], [1.738, 8.547, -12.616], [-1.2, 6.021, -12.656], [-10.606, 5.996, -12.616], [-4.992, 4.428, -12.452], [-3.245, 5.877, -12.444], [-6.0, 9.813, -12.449], [-8.603, 6.736, -12.399], [0.727, 6.803, -12.373], [-0.682, 1.903, -12.289], [-5.996, 2.639, -12.288], [-0.267, 3.78, -12.066], [2.7, 6.32, -12.082], [-9.69, 3.691, -12.086], [-6.693, 6.248, -12.066], [-4.022, 2.251, -11.956], [-2.944, 7.756, -12.016], [-2.563, 4.215, -11.708], [-7.311, 3.941, -11.701], [-0.027, 0.243, -11.582], [-5.383, 8.184, -11.585], [-9.75, 8.056, -11.482], [-0.536, 7.992, -11.385], [-4.265, 6.042, -10.758], [-7.11, 10.052, -10.715], [-8.892, 5.733, -10.662], [0.684, 5.683, -10.662], [-1.805, 2.03, -10.481], [-4.61, 10.145, -10.501], [1.827, 7.733, -10.377], [-7.539, 7.742, -10.397], [0.829, 2.598, -10.365], [-1.89, 6.136, -10.301], [-5.877, 2.513, -10.232], [2.69, 5.552, -10.226], [-6.259, 5.076, -9.952], [-3.731, 3.7, -9.804], [-10.423, 4.126, -9.838], [-0.076, 9.229, -9.451], [-8.162, 9.931, -8.579], [-4.018, 6.212, -8.529], [-0.187, 5.842, -8.515], [-0.493, 1.973, -8.476], [-8.039, 5.961, -8.471], [-3.436, 10.168, -8.448], [-0.037, 7.908, -7.214], [-3.957, 4.027, -7.226], [-3.94, 8.186, -7.099], [-8.108, 12.001, -7.127], [-0.07, 3.933, -7.029], [-8.019, 7.989, -7.062], [-7.988, 3.99, -6.99], [-10.081, 4.0, -5.701], [1.994, 3.996, -5.676], [-5.935, 4.029, -5.667], [-5.985, 8.05, -5.69], [1.944, 8.019, -5.701], [-2.059, 4.015, -5.627], [-1.966, 8.032, -5.668], [-6.022, 10.037, -4.256], [-10.037, 6.022, -4.256], [-6.022, 2.007, -4.256], [-6.022, 6.022, -4.256], [2.007, 6.022, -4.256], [-2.007, 2.007, -4.256], [-2.007, 6.022, -4.256], [-4.015, 10.037, -2.844], [-8.029, 6.022, -2.844], [-4.015, 2.007, -2.844], [-4.015, 6.022, -2.844], [-8.029, 10.037, -2.844], [0.0, 2.007, -2.844], [0.0, 6.022, -2.844], [-8.029, 4.015, -1.422], [-8.029, 8.029, -1.422], [-4.015, 4.015, -1.422], [-4.015, 8.029, -1.422], [0.0, 0.0, -1.422], [0.0, 4.015, -1.422], [0.0, 8.029, -1.422], [-10.037, 4.015, 0.0], [2.007, 4.015, 0.0], [-6.022, 4.015, 0.0], [-6.022, 8.029, 0.0], [2.007, 8.029, 0.0], [-2.007, 4.015, 0.0], [-2.007, 8.029, 0.0], [-6.022, 10.037, 1.411], [-10.037, 6.022, 1.411], [-6.022, 2.007, 1.411], [-6.022, 6.022, 1.411], [2.007, 6.022, 1.411], [-2.007, 2.007, 1.411], [-2.007, 6.022, 1.411], [-4.015, 10.037, 2.822], [-8.029, 6.022, 2.822], [-4.015, 2.007, 2.822], [-4.015, 6.022, 2.822], [-8.029, 10.037, 2.822], [0.0, 2.007, 2.822], [0.0, 6.022, 2.822], [-8.029, 4.015, 4.245], [-8.029, 8.029, 4.245], [-4.015, 4.015, 4.245], [-4.015, 8.029, 4.245], [0.0, 0.0, 4.245], [0.0, 4.015, 4.245], [0.0, 8.029, 4.245], [-10.019, 3.959, 5.667], [2.021, 4.032, 5.676], [-6.036, 4.073, 5.67], [-6.029, 8.06, 5.707], [1.998, 8.014, 5.652], [-2.005, 4.009, 5.644], [-2.027, 8.026, 5.657], [-9.989, 5.987, 7.005], [-2.09, 10.071, 7.022], [-2.027, 1.998, 7.036], [-2.021, 5.999, 7.063], [2.022, 6.046, 7.111], [-6.039, 6.071, 7.141], [-5.993, 10.035, 7.197], [-4.092, 2.037, 8.356], [0.039, 1.936, 8.344], [-0.013, 6.058, 8.504], [-4.001, 6.069, 8.533], [-8.085, 5.993, 8.563], [-8.047, 10.178, 8.596], [-3.959, 10.021, 8.648], [-0.175, 3.937, 9.696], [-0.544, 8.134, 9.793], [-8.266, 8.083, 9.834], [-4.101, 4.006, 9.838], [-3.048, 7.977, 9.831], [-7.951, 3.994, 10.14], [0.008, 0.182, 10.118], [-2.129, 3.23, 10.939], [-6.315, 7.805, 11.49], [1.308, 3.975, 11.636], [-5.857, 4.217, 11.697], [0.746, 8.249, 12.025], [-5.439, 11.184, 12.108], [-8.537, 8.233, 12.132], [-2.916, 6.871, 12.206], [-11.571, 4.693, 12.603], [1.922, 6.109, 12.797], [-4.512, 8.761, 12.817], [-7.697, 6.036, 12.862], [-1.805, 4.595, 12.846], [-4.975, 2.103, 12.864], [-5.205, 6.188, 13.01], [-2.542, 2.238, 13.089], [-7.303, 2.725, 13.18], [-0.677, 6.712, 13.191], [-7.682, 10.323, 13.221], [-10.041, 6.525, 13.206], [2.534, 8.146, 13.912], [0.398, 4.392, 13.856], [-6.768, 8.13, 13.876], [-2.353, 8.444, 13.907], [-9.055, 4.413, 14.004], [-4.186, 4.144, 14.012], [-0.175, 2.106, 14.473], [-2.847, 6.105, 14.488], [0.148, 8.644, 14.482], [-5.497, 10.161, 14.522], [-9.181, 8.614, 14.512], [-6.552, 4.642, 14.541], [3.162, 6.52, 14.813], [-0.882, 5.592, 14.818], [-3.585, 9.659, 14.853], [-6.193, 6.528, 14.835], [-3.546, 2.523, 14.844], [-10.334, 5.627, 14.908], [-11.295, 3.888, 15.064], [-4.593, 7.887, 15.072], [-1.908, 3.857, 15.066], [1.1, 6.397, 15.094], [-8.267, 6.408, 15.171], [-5.613, 2.39, 15.154], [-2.134, 1.644, 15.914], [-7.462, 9.674, 15.904], [-1.151, 7.201, 15.918], [-4.808, 5.669, 15.948], [1.516, 3.219, 15.946], [-7.836, 3.208, 15.97], [-3.193, 7.057, 16.262], [-5.881, 11.085, 16.272], [-0.518, 3.042, 16.247], [0.886, 7.97, 16.292], [-5.804, 3.977, 16.343], [-8.463, 7.991, 16.356], [-3.877, 3.478, 16.556], [-6.542, 7.495, 16.542], [2.812, 7.486, 16.528], [-0.167, 4.927, 16.544], [-2.852, 8.932, 16.573], [-9.547, 4.929, 16.591], [-2.51, 5.396, 16.95], [-5.194, 9.418, 16.977], [0.152, 1.385, 16.961], [-7.131, 5.238, 17.052], [2.246, 5.242, 17.012], [-0.433, 9.239, 16.998], [-1.708, 3.11, 17.844], [-4.383, 7.116, 17.869], [-7.074, 11.135, 17.866], [-6.31, 2.918, 17.917], [-8.998, 6.95, 17.927], [0.383, 6.947, 17.887], [-8.671, 3.386, 18.318], [0.696, 3.402, 18.306], [-1.977, 7.393, 18.309], [-4.963, 4.857, 18.308], [-7.641, 8.878, 18.295], [-2.28, 0.853, 18.286], [-3.031, 4.379, 18.563], [-5.712, 8.385, 18.578], [-0.356, 0.375, 18.582], [-1.632, 9.276, 18.619], [-8.345, 5.276, 18.652], [1.042, 5.286, 18.624], [-4.001, 2.66, 18.906], [-6.68, 6.677, 18.922], [2.689, 6.69, 18.909], [-3.673, 9.18, 18.937], [-10.376, 5.176, 18.94], [-0.992, 5.177, 18.922], [-3.251, 5.932, 19.752], [-5.924, 9.95, 19.75], [-0.572, 1.946, 19.746], [-6.928, 4.433, 19.752], [-9.617, 8.478, 19.776], [-0.232, 8.447, 19.752], [-5.282, 5.821, 20.058], [-7.961, 9.864, 20.044], [-2.606, 1.835, 20.035], [-7.88, 2.713, 20.114], [-10.583, 6.765, 20.089], [-1.208, 6.726, 20.117], [-5.954, 2.204, 20.385], [-8.67, 6.264, 20.389], [0.728, 6.26, 20.375], [-2.268, 3.72, 20.367], [-4.949, 7.706, 20.376], [-7.62, 11.748, 20.387], [-4.635, 4.149, 20.792], [-7.312, 8.189, 20.762], [2.073, 8.205, 20.776], [-9.212, 3.991, 20.8], [0.133, 4.007, 20.828], [-2.539, 7.992, 20.819], [-3.785, 1.86, 21.665], [-6.509, 5.882, 21.645], [2.891, 5.918, 21.669], [-4.389, 9.681, 21.702], [-11.077, 5.751, 21.706], [-1.734, 5.737, 21.748], [-6.752, 10.198, 22.106], [-1.371, 2.208, 22.112], [-4.061, 6.147, 22.113], [-7.052, 3.588, 22.068], [-9.732, 7.692, 22.159], [-0.378, 7.64, 22.11]]}}, {"contact_face": "(001)", "contact_strains_percent": [2.8, -7.0], "area_angstrom2": 96.7, "formula": "Al24As54B36Ga24Ni125", "electron_barrier_eV": 1.11, "hole_barrier_eV": 0.63, "interface_energy_J_per_m2": 1.27, "k_mesh": [4, 2, 1], "largest_force_eV_per_angstrom": 0.061, "relaxation_settled": true, "thickest_mixed_layer_angstrom": 1.5, "contact_atoms": 161, "contact_atoms_over_3.6_angstrom_from_the_semiconductors": 105, "structure_from_the_learned_potential": {"lattice_angstrom": [[8.029, 0.0, 0.0], [0.0, 12.044, 0.0], [3.312, -3.013, 38.957]], "species": ["Ni", "Ni", "Ni", "Ni", "Ni", "Ni", "Ni", "Ni", "Ni", "Ni", "Ni", "Ni", "Ni", "Ni", "Ni", "Ni", "Ni", "Ni", "B", "B", "B", "B", "B", "B", "Ni", "Ni", "Ni", "Ni", "Ni", "Ni", "Ni", "Ni", "Ni", "Ni", "Ni", "Ni", "Ni", "Ni", "Ni", "Ni", "Ni", "Ni", "As", "As", "As", "As", "As", "As", "Al", "Al", "Al", "Al", "Al", "Al", "As", "As", "As", "As", "As", "As", "Ga", "Ga", "Ga", "Ga", "Ga", "Ga", "As", "As", "As", "As", "As", "As", "Al", "Al", "Al", "Al", "Al", "Al", "As", "As", "As", "As", "As", "As", "Ga", "Ga", "Ga", "Ga", "Ga", "Ga", "As", "As", "As", "As", "As", "As", "Al", "Al", "Al", "Al", "Al", "Al", "As", "As", "As", "As", "As", "As", "Ga", "Ga", "Ga", "Ga", "Ga", "Ga", "As", "As", "As", "As", "As", "As", "Al", "Al", "Al", "Al", "Al", "Al", "As", "As", "As", "As", "As", "As", "Ga", "Ga", "Ga", "Ga", "Ga", "As", "Ni", "As", "As", "As", "As", "Ni", "Ni", "Ni", "Ni", "Ni", "Ni", "Ga", "As", "Ni", "Ni", "Ni", "Ni", "Ni", "Ni", "Ni", "Ni", "Ni", "Ni", "B", "B", "B", "B", "B", "B", "Ni", "Ni", "Ni", "Ni", "Ni", "Ni", "Ni", "Ni", "Ni", "Ni", "Ni", "Ni", "Ni", "Ni", "Ni", "Ni", "Ni", "Ni", "B", "B", "B", "B", "B", "B", "Ni", "Ni", "Ni", "Ni", "Ni", "Ni", "Ni", "Ni", "Ni", "Ni", "Ni", "Ni", "Ni", "Ni", "Ni", "Ni", "Ni", "Ni", "B", "B", "B", "B", "B", "B", "Ni", "Ni", "Ni", "Ni", "Ni", "Ni", "Ni", "Ni", "Ni", "Ni", "Ni", "Ni", "Ni", "Ni", "Ni", "Ni", "Ni", "Ni", "B", "B", "B", "B", "B", "B", "Ni", "Ni", "Ni", "Ni", "Ni", "Ni", "Ni", "Ni", "Ni", "Ni", "Ni", "Ni", "Ni", "Ni", "Ni", "Ni", "Ni", "Ni", "B", "B", "B", "B", "B", "B"], "cartesian_positions_angstrom": [[6.165, 0.776, -15.625], [3.517, 4.816, -15.593], [0.817, 8.831, -15.52], [5.948, 4.889, -15.519], [2.605, 2.38, -15.506], [0.566, 0.871, -15.487], [7.989, 6.427, -15.458], [5.283, 10.388, -15.435], [3.256, 8.899, -15.382], [7.268, 2.84, -14.728], [1.35, 4.391, -14.692], [4.618, 6.88, -14.678], [3.98, 0.359, -14.693], [1.912, 10.888, -14.654], [6.645, 8.401, -14.608], [4.833, 2.779, -14.603], [7.501, 10.831, -14.536], [2.154, 6.838, -14.498], [6.446, 6.452, -14.201], [1.066, 2.481, -14.191], [3.751, 10.482, -14.114], [5.744, 1.28, -13.752], [3.056, 5.309, -13.689], [0.381, 9.36, -13.623], [7.421, 4.922, -13.552], [2.03, 0.984, -13.504], [4.684, 8.979, -13.334], [4.916, 4.855, -13.273], [2.914, 3.353, -13.23], [7.586, 0.912, -13.217], [5.542, 11.4, -13.194], [0.243, 7.431, -13.117], [2.229, 9.001, -13.035], [3.578, 6.886, -12.438], [6.236, 2.851, -12.394], [4.259, 1.415, -12.37], [0.855, 11.013, -12.325], [6.873, 9.495, -12.297], [1.553, 5.374, -12.266], [3.346, 11.04, -12.254], [0.775, 2.849, -12.238], [6.252, 6.537, -12.187], [4.265, 3.619, -11.423], [6.861, 11.706, -11.37], [7.472, 4.549, -11.349], [1.66, 7.516, -11.307], [2.174, 0.733, -11.299], [5.163, 8.19, -11.21], [1.92, 9.956, -10.385], [6.013, 1.875, -10.169], [2.025, 5.375, -9.847], [6.12, 6.102, -9.806], [6.047, 9.982, -9.748], [1.945, 2.649, -9.721], [3.867, 10.106, -8.652], [0.122, 9.984, -8.54], [4.06, 2.007, -8.533], [7.916, 2.043, -8.526], [4.042, 5.968, -8.515], [0.084, 6.056, -8.398], [4.017, 8.066, -7.183], [-0.013, 12.044, -7.144], [3.952, 12.052, -7.123], [4.066, 3.982, -7.068], [7.972, 4.01, -7.049], [0.078, 8.057, -7.022], [5.995, -0.014, -5.706], [6.015, 4.015, -5.608], [6.024, 8.042, -5.702], [1.972, 0.005, -5.676], [2.01, 4.002, -5.68], [2.082, 8.038, -5.647], [6.022, 10.037, -4.256], [6.022, 2.007, -4.256], [6.022, 6.022, -4.256], [2.007, 10.037, -4.256], [2.007, 2.007, -4.256], [2.007, 6.022, -4.256], [0.0, 10.037, -2.844], [0.0, 2.007, -2.844], [0.0, 6.022, -2.844], [4.015, 10.037, -2.844], [4.015, 2.007, -2.844], [4.015, 6.022, -2.844], [0.0, 0.0, -1.422], [8.029, 4.015, -1.422], [8.029, 8.029, -1.422], [4.015, 12.044, -1.422], [4.015, 4.015, -1.422], [4.015, 8.029, -1.422], [6.022, 0.0, 0.0], [6.022, 4.015, 0.0], [6.022, 8.029, 0.0], [2.007, 0.0, 0.0], [2.007, 4.015, 0.0], [2.007, 8.029, 0.0], [6.022, 10.037, 1.411], [6.022, 2.007, 1.411], [6.022, 6.022, 1.411], [2.007, 10.037, 1.411], [2.007, 2.007, 1.411], [2.007, 6.022, 1.411], [0.0, 10.037, 2.822], [0.0, 2.007, 2.822], [0.0, 6.022, 2.822], [4.015, 10.037, 2.822], [4.015, 2.007, 2.822], [4.015, 6.022, 2.822], [0.0, 0.0, 4.245], [8.029, 4.015, 4.245], [8.029, 8.029, 4.245], [4.015, 12.044, 4.245], [4.015, 4.015, 4.245], [4.015, 8.029, 4.245], [6.008, -0.023, 5.638], [6.017, 4.075, 5.657], [6.024, 8.071, 5.677], [2.017, -0.08, 5.681], [2.022, 4.001, 5.672], [2.004, 8.025, 5.729], [5.976, 2.016, 6.952], [2.101, 1.95, 7.014], [6.047, 6.089, 7.101], [1.997, 5.988, 7.121], [6.022, 10.061, 7.127], [1.972, 10.014, 7.223], [8.029, 1.91, 8.216], [4.055, 5.98, 8.512], [4.074, 1.893, 8.496], [4.046, 10.133, 8.571], [8.027, 6.198, 8.568], [7.937, 10.13, 8.641], [7.846, 3.956, 9.418], [4.108, 3.883, 9.894], [7.684, 0.186, 9.936], [4.478, 12.045, 10.182], [4.441, 8.537, 10.36], [1.516, 6.944, 10.752], [3.745, 6.38, 10.777], [7.051, 9.114, 10.965], [2.004, 0.285, 10.987], [1.603, 3.806, 11.136], [6.294, 2.698, 11.221], [6.218, 0.401, 11.795], [5.206, 10.11, 12.089], [7.903, 5.923, 12.173], [3.651, 4.381, 12.189], [2.608, 2.063, 12.233], [0.861, 8.455, 12.242], [2.713, 10.006, 12.239], [5.53, 6.039, 12.26], [0.167, 1.834, 12.266], [3.93, 0.038, 12.788], [4.15, 7.959, 12.853], [7.523, 10.392, 12.879], [2.185, 6.336, 12.912], [4.911, 2.312, 12.989], [6.844, 3.899, 13.111], [6.647, 7.99, 13.118], [1.475, 11.923, 13.164], [1.282, 3.98, 13.309], [7.572, 0.281, 13.406], [2.331, 8.178, 13.636], [4.99, 4.167, 13.701], [5.707, 9.484, 13.924], [3.072, 1.356, 14.019], [0.362, 5.472, 14.053], [5.856, 11.476, 14.278], [4.11, 5.819, 14.311], [1.429, 9.778, 14.377], [6.832, 1.808, 14.416], [3.888, 9.936, 14.445], [3.289, 3.328, 14.492], [0.571, 7.38, 14.501], [6.553, 5.909, 14.524], [1.244, 1.893, 14.573], [5.212, 7.917, 15.212], [7.225, 9.415, 15.212], [4.596, 1.365, 15.266], [1.929, 5.41, 15.289], [2.586, 11.9, 15.308], [7.917, 3.902, 15.355], [0.095, 11.804, 15.291], [2.793, 7.827, 15.47], [5.478, 3.81, 15.527], [7.043, 7.496, 15.79], [1.748, 3.474, 15.779], [4.441, 11.474, 15.759], [6.424, 2.3, 16.3], [1.057, 10.374, 16.24], [3.739, 6.321, 16.235], [8.004, 6.003, 16.639], [2.664, 1.967, 16.638], [5.333, 9.974, 16.603], [5.562, 5.918, 16.78], [0.214, 1.846, 16.772], [2.892, 9.905, 16.744], [3.522, 4.398, 16.77], [6.222, 0.338, 16.686], [0.835, 8.434, 16.746], [4.877, 2.371, 17.543], [7.544, 10.408, 17.494], [2.202, 6.401, 17.538], [6.912, 3.884, 17.58], [1.532, 11.911, 17.518], [4.239, 7.897, 17.527], [1.317, 3.97, 17.663], [3.995, 11.994, 17.633], [6.673, 7.986, 17.672], [5.07, 4.32, 18.019], [7.723, 0.289, 18.024], [2.395, 8.338, 18.005], [0.376, 5.456, 18.51], [3.059, 1.436, 18.503], [5.721, 9.468, 18.493], [4.134, 5.804, 18.887], [6.808, 1.783, 18.885], [1.453, 9.82, 18.862], [6.577, 5.904, 19.034], [1.229, 1.884, 19.005], [3.896, 9.909, 18.994], [0.573, 7.395, 19.005], [3.253, 3.377, 19.016], [5.926, 11.407, 18.98], [1.912, 5.39, 19.79], [4.584, 1.372, 19.778], [7.264, 9.401, 19.765], [7.918, 3.899, 19.801], [2.563, 11.917, 19.76], [5.238, 7.902, 19.787], [5.473, 3.807, 19.901], [0.118, 11.821, 19.89], [2.793, 7.808, 19.892], [7.074, 7.467, 20.295], [1.72, 3.448, 20.283], [4.394, 11.47, 20.261], [6.415, 2.331, 20.758], [1.051, 10.326, 20.741], [3.741, 6.335, 20.76], [8.015, 5.982, 21.158], [2.661, 1.966, 21.14], [5.332, 9.991, 21.134], [5.57, 5.892, 21.293], [0.216, 1.878, 21.229], [2.888, 9.894, 21.23], [3.552, 4.4, 21.26], [6.214, 0.383, 21.229], [0.858, 8.39, 21.256], [4.882, 2.399, 22.023], [7.548, 10.409, 22.009], [2.211, 6.389, 22.053], [6.901, 3.894, 22.04], [1.548, 11.899, 21.991], [4.232, 7.887, 22.035], [1.325, 3.985, 22.156], [3.988, 12.012, 22.128], [6.67, 7.977, 22.172], [5.074, 4.336, 22.573], [7.749, 0.313, 22.491], [2.403, 8.325, 22.526], [0.376, 5.449, 23.043], [3.087, 1.46, 23.026], [5.72, 9.454, 23.026]]}, "structure_relaxed_in_r2scan": {"lattice_angstrom": [[8.029, 0.0, 0.0], [0.0, 12.044, 0.0], [3.315, -3.009, 38.952]], "species": ["Ni", "Ni", "Ni", "Ni", "Ni", "Ni", "Ni", "Ni", "Ni", "Ni", "Ni", "Ni", "Ni", "Ni", "Ni", "Ni", "Ni", "Ni", "B", "B", "B", "B", "B", "B", "Ni", "Ni", "Ni", "Ni", "Ni", "Ni", "Ni", "Ni", "Ni", "Ni", "Ni", "Ni", "Ni", "Ni", "Ni", "Ni", "Ni", "Ni", "As", "As", "As", "As", "As", "As", "Al", "Al", "Al", "Al", "Al", "Al", "As", "As", "As", "As", "As", "As", "Ga", "Ga", "Ga", "Ga", "Ga", "Ga", "As", "As", "As", "As", "As", "As", "Al", "Al", "Al", "Al", "Al", "Al", "As", "As", "As", "As", "As", "As", "Ga", "Ga", "Ga", "Ga", "Ga", "Ga", "As", "As", "As", "As", "As", "As", "Al", "Al", "Al", "Al", "Al", "Al", "As", "As", "As", "As", "As", "As", "Ga", "Ga", "Ga", "Ga", "Ga", "Ga", "As", "As", "As", "As", "As", "As", "Al", "Al", "Al", "Al", "Al", "Al", "As", "As", "As", "As", "As", "As", "Ga", "Ga", "Ga", "Ga", "Ga", "As", "Ni", "As", "As", "As", "As", "Ni", "Ni", "Ni", "Ni", "Ni", "Ni", "Ga", "As", "Ni", "Ni", "Ni", "Ni", "Ni", "Ni", "Ni", "Ni", "Ni", "Ni", "B", "B", "B", "B", "B", "B", "Ni", "Ni", "Ni", "Ni", "Ni", "Ni", "Ni", "Ni", "Ni", "Ni", "Ni", "Ni", "Ni", "Ni", "Ni", "Ni", "Ni", "Ni", "B", "B", "B", "B", "B", "B", "Ni", "Ni", "Ni", "Ni", "Ni", "Ni", "Ni", "Ni", "Ni", "Ni", "Ni", "Ni", "Ni", "Ni", "Ni", "Ni", "Ni", "Ni", "B", "B", "B", "B", "B", "B", "Ni", "Ni", "Ni", "Ni", "Ni", "Ni", "Ni", "Ni", "Ni", "Ni", "Ni", "Ni", "Ni", "Ni", "Ni", "Ni", "Ni", "Ni", "B", "B", "B", "B", "B", "B", "Ni", "Ni", "Ni", "Ni", "Ni", "Ni", "Ni", "Ni", "Ni", "Ni", "Ni", "Ni", "Ni", "Ni", "Ni", "Ni", "Ni", "Ni", "B", "B", "B", "B", "B", "B"], "cartesian_positions_angstrom": [[6.157, 0.782, -15.63], [3.503, 4.811, -15.605], [0.8, 8.834, -15.543], [5.939, 4.879, -15.532], [2.607, 2.368, -15.512], [0.562, 0.861, -15.494], [7.994, 6.414, -15.456], [5.282, 10.37, -15.428], [3.25, 8.89, -15.388], [7.262, 2.834, -14.738], [1.338, 4.386, -14.706], [4.6, 6.873, -14.692], [3.976, 0.35, -14.717], [1.901, 10.883, -14.663], [6.636, 8.396, -14.622], [4.828, 2.777, -14.606], [7.492, 10.836, -14.528], [2.141, 6.843, -14.498], [6.428, 6.446, -14.226], [1.056, 2.48, -14.193], [3.742, 10.479, -14.127], [5.748, 1.287, -13.748], [3.06, 5.321, -13.696], [0.386, 9.37, -13.634], [7.409, 4.917, -13.571], [2.037, 0.988, -13.525], [4.677, 8.98, -13.334], [4.918, 4.853, -13.294], [2.911, 3.374, -13.249], [7.597, 0.9, -13.222], [5.537, 11.418, -13.207], [0.23, 7.443, -13.121], [2.233, 8.991, -13.058], [3.585, 6.889, -12.447], [6.249, 2.857, -12.425], [4.247, 1.43, -12.394], [0.851, 11.008, -12.323], [6.869, 9.506, -12.333], [1.529, 5.404, -12.325], [3.329, 11.045, -12.276], [0.797, 2.826, -12.228], [6.25, 6.538, -12.215], [4.28, 3.616, -11.433], [6.839, 11.705, -11.359], [7.463, 4.559, -11.353], [1.673, 7.528, -11.316], [2.147, 0.748, -11.31], [5.176, 8.168, -11.184], [1.946, 9.959, -10.379], [6.04, 1.867, -10.193], [2.011, 5.37, -9.872], [6.13, 6.104, -9.808], [6.044, 9.958, -9.75], [1.97, 2.623, -9.707], [3.873, 10.099, -8.634], [0.132, 9.987, -8.548], [4.081, 2.007, -8.531], [7.923, 2.044, -8.519], [4.036, 5.967, -8.526], [0.088, 6.056, -8.39], [4.015, 8.058, -7.179], [-0.012, 12.042, -7.137], [3.956, 12.051, -7.11], [4.067, 3.99, -7.067], [7.968, 4.013, -7.04], [0.083, 8.063, -7.016], [6.0, -0.015, -5.702], [6.011, 4.016, -5.608], [6.024, 8.041, -5.703], [1.971, 0.006, -5.674], [2.011, 4.003, -5.683], [2.083, 8.038, -5.644], [6.022, 10.037, -4.256], [6.022, 2.007, -4.256], [6.022, 6.022, -4.256], [2.007, 10.037, -4.256], [2.007, 2.007, -4.256], [2.007, 6.022, -4.256], [0.0, 10.037, -2.844], [0.0, 2.007, -2.844], [0.0, 6.022, -2.844], [4.015, 10.037, -2.844], [4.015, 2.007, -2.844], [4.015, 6.022, -2.844], [0.0, 0.0, -1.422], [8.029, 4.015, -1.422], [8.029, 8.029, -1.422], [4.015, 12.044, -1.422], [4.015, 4.015, -1.422], [4.015, 8.029, -1.422], [6.022, 0.0, 0.0], [6.022, 4.015, 0.0], [6.022, 8.029, 0.0], [2.007, 0.0, 0.0], [2.007, 4.015, 0.0], [2.007, 8.029, 0.0], [6.022, 10.037, 1.411], [6.022, 2.007, 1.411], [6.022, 6.022, 1.411], [2.007, 10.037, 1.411], [2.007, 2.007, 1.411], [2.007, 6.022, 1.411], [0.0, 10.037, 2.822], [0.0, 2.007, 2.822], [0.0, 6.022, 2.822], [4.015, 10.037, 2.822], [4.015, 2.007, 2.822], [4.015, 6.022, 2.822], [0.0, 0.0, 4.245], [8.029, 4.015, 4.245], [8.029, 8.029, 4.245], [4.015, 12.044, 4.245], [4.015, 4.015, 4.245], [4.015, 8.029, 4.245], [6.007, -0.02, 5.63], [6.018, 4.079, 5.651], [6.022, 8.077, 5.666], [2.014, -0.078, 5.668], [2.021, 3.999, 5.67], [2.002, 8.029, 5.726], [5.955, 2.021, 6.955], [2.091, 1.944, 7.022], [6.047, 6.095, 7.088], [1.99, 5.985, 7.124], [6.032, 10.066, 7.126], [1.967, 10.024, 7.226], [8.008, 1.914, 8.223], [4.06, 5.954, 8.504], [4.06, 1.877, 8.511], [4.048, 10.131, 8.569], [8.016, 6.185, 8.565], [7.946, 10.127, 8.649], [7.876, 3.956, 9.446], [4.098, 3.877, 9.893], [7.705, 0.19, 9.954], [4.476, 12.029, 10.216], [4.452, 8.533, 10.361], [1.555, 6.997, 10.752], [3.748, 6.375, 10.765], [7.033, 9.057, 10.987], [1.997, 0.29, 10.987], [1.62, 3.791, 11.13], [6.288, 2.707, 11.202], [6.222, 0.421, 11.829], [5.2, 10.126, 12.084], [7.899, 5.966, 12.174], [3.658, 4.387, 12.207], [2.614, 2.061, 12.258], [0.86, 8.453, 12.285], [2.714, 10.023, 12.25], [5.521, 6.035, 12.258], [0.172, 1.831, 12.26], [3.941, 0.052, 12.865], [4.16, 7.978, 12.844], [7.517, 10.398, 12.887], [2.184, 6.349, 12.898], [4.924, 2.344, 13.003], [6.889, 3.903, 13.101], [6.651, 7.973, 13.158], [1.49, 11.928, 13.188], [1.319, 3.983, 13.326], [7.586, 0.27, 13.406], [2.35, 8.172, 13.65], [5.019, 4.193, 13.694], [5.687, 9.475, 13.917], [3.056, 1.376, 14.047], [0.364, 5.471, 14.034], [5.864, 11.448, 14.32], [4.107, 5.831, 14.307], [1.416, 9.77, 14.377], [6.822, 1.797, 14.396], [3.868, 9.921, 14.462], [3.302, 3.338, 14.518], [0.579, 7.374, 14.519], [6.554, 5.881, 14.545], [1.231, 1.895, 14.574], [5.204, 7.901, 15.209], [7.225, 9.402, 15.204], [4.604, 1.35, 15.258], [1.934, 5.409, 15.285], [2.588, 11.898, 15.309], [7.915, 3.896, 15.35], [0.091, 11.81, 15.3], [2.784, 7.832, 15.492], [5.476, 3.806, 15.526], [7.035, 7.486, 15.781], [1.746, 3.478, 15.776], [4.434, 11.471, 15.763], [6.425, 2.294, 16.289], [1.063, 10.375, 16.24], [3.75, 6.324, 16.231], [8.012, 6.004, 16.632], [2.66, 1.965, 16.624], [5.337, 9.972, 16.593], [5.566, 5.908, 16.784], [0.213, 1.842, 16.769], [2.89, 9.908, 16.758], [3.524, 4.405, 16.781], [6.218, 0.346, 16.713], [0.834, 8.437, 16.761], [4.869, 2.376, 17.53], [7.544, 10.418, 17.482], [2.203, 6.406, 17.531], [6.912, 3.877, 17.572], [1.538, 11.913, 17.511], [4.245, 7.896, 17.528], [1.316, 3.965, 17.66], [3.998, 11.99, 17.639], [6.673, 7.985, 17.661], [5.073, 4.32, 18.024], [7.732, 0.292, 18.026], [2.402, 8.339, 18.004], [0.368, 5.451, 18.507], [3.051, 1.435, 18.494], [5.716, 9.466, 18.485], [4.13, 5.806, 18.886], [6.803, 1.785, 18.877], [1.45, 9.82, 18.856], [6.576, 5.905, 19.029], [1.226, 1.882, 19.006], [3.896, 9.908, 18.995], [0.573, 7.384, 19.017], [3.248, 3.372, 19.023], [5.927, 11.397, 18.994], [1.913, 5.378, 19.775], [4.582, 1.361, 19.763], [7.268, 9.389, 19.746], [7.916, 3.897, 19.789], [2.561, 11.916, 19.75], [5.238, 7.905, 19.779], [5.467, 3.808, 19.901], [0.116, 11.824, 19.889], [2.791, 7.809, 19.888], [7.066, 7.465, 20.293], [1.71, 3.443, 20.283], [4.386, 11.466, 20.259], [6.42, 2.335, 20.748], [1.058, 10.328, 20.731], [3.743, 6.335, 20.755], [8.017, 5.979, 21.138], [2.664, 1.964, 21.13], [5.336, 9.985, 21.116], [5.572, 5.892, 21.285], [0.215, 1.876, 21.223], [2.888, 9.892, 21.227], [3.551, 4.406, 21.266], [6.217, 0.392, 21.23], [0.857, 8.397, 21.263], [4.882, 2.402, 22.007], [7.547, 10.408, 21.987], [2.205, 6.398, 22.032], [6.905, 3.893, 22.028], [1.554, 11.896, 21.977], [4.234, 7.887, 22.018], [1.33, 3.985, 22.163], [3.994, 12.012, 22.128], [6.671, 7.974, 22.175], [5.083, 4.34, 22.569], [7.758, 0.31, 22.483], [2.41, 8.328, 22.533], [0.364, 5.448, 23.018], [3.079, 1.457, 23.013], [5.712, 9.456, 23.006]]}}], "notes_on_the_results": {"notes": ["in cell 3 the two interfaces together are rich in the semiconductor's anions, as the search could choose among a face's endings and add atoms; a real contact with fewer to draw on could have another barrier", "in 1 of its 3 cells the two crystals have mixed, so the interface isn't abrupt: the barrier there is that of the mixed layer found, and not of the contact's own crystal and face, and the interface energy includes the heat of that reaction, as far as this thin cell and short search let it go", "the search could add or remove atoms at the chemical potentials given, as if from a reservoir, and the interface energy includes what that gained; had the two crystals been their only source, with pure elements left over or the alloy's proportions shifted, the same cells would give 1.51 J/m², or less if those elements reacted in turn", "along (001) this ordered alloy is a stack of pure planes, and the search tried only three of each face's four endings, so which parent compound's layer meets the contact, and a surplus of up to a plane, may come from that limit or from only a slight preference"]}, "run_times": ["structure search with the learned potential PET-MAD, 4 runs (213 to 277 atoms): 1,142 to 1,946 s each on 16 vCPUs (AMD EPYC).", "r²SCAN relaxation in our DFT code, 3 runs (233 to 277 atoms): 230 to 508 s each on 60 vCPUs (AMD EPYC, Intel Xeon).", "r²SCAN single point in our DFT code (233 atoms): 1,101 s on 60 vCPUs (Intel Xeon).", "r²SCAN single point in our DFT code, 2 runs (263 to 277 atoms): 293 to 300 s each on 60 vCPUs (AMD EPYC, Intel Xeon)."]}